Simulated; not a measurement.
{"formula": "NpSeI", "space_group": "Pmmn", "property": "one free layer's structure and bands, and the energy to peel it off the crystal", "method": {"name": "r²SCAN+rVV10, with HSE06 for the gap that is marked so", "program": "dft", "known_error": "Layers with moments or a Hubbard U are all but untested against measurement, and in our tests of r²SCAN+rVV10 on others its exfoliation energies lay within the wide scatter of measurements for three crystals and 35% under the one measurement for a fourth, the gaps of 11 monolayers were on average a fifth narrower than tunnelling spectra give on a substrate (which itself narrows them), and the ionisation energies of three dichalcogenides were within 0.15 eV of the usual values on a substrate, so that with the narrow gaps their affinities came out 0.4 to 0.6 eV too large, while wide-gap BN's ionisation energy was 1.5 eV too small. Those tests were all without HSE06."}, "notes": ["Here k is in the reciprocal vectors of the layer's cell.", "The f electrons may fill other orbitals in each run in HSE06 or with spin–orbit coupling, which isn't checked, so those gaps are less sure.", "The layer's other figures leave out spin–orbit coupling.", "The free layer keeps the order of spins that it has within the crystal, and no other was tried.", "The shortest contact between the crystal's layers is I–I.", "The layer was relaxed with about 14 Å of vacuum between its images, keeping its symmetry, and wasn't tested for distortions or unstable vibrations. Its cell is converged to about 0.3% by its stress, with any steps made between relaxations in fixed cells.", "The space group and the ground state are the bulk crystal's, as are the sizes of the errors in the later notes, though their warnings about the method hold for the layer too.", "The remaining notes are on the crystal's structure and ground state.", "A partly filled 5f shell has several states in r²SCAN, and a calculation can end in one that is up to 0.1 eV per atom above the lowest, with another gap and another ranking of the magnetic orders.", "The ground state's moments on neptunium are the spins alone, without the orbital moments that spin–orbit coupling brings. The real moments on neptunium, and their order, may be quite different, or they may vanish.", "r²SCAN puts the filled 5f levels of neptunium too high and the empty ones too low, so the real gap may be much wider than r²SCAN's.", "With spin–orbit coupling a gap in r²SCAN+rVV10 is usually too narrow, so it needn't be nearer the real one than the gap without.", "r²SCAN+rVV10 can choose the wrong magnetic order, or give one to a crystal that really has none."], "caution": "Some of these results are doubtful; see the notes after them.", "structure": {"free_layer": {"layer_group_in_its_standard_setting": "pmmn", "cell": {"a": 4.413, "b": 5.733, "gamma": 90.0}, "columns": ["element", "x", "y", "height_Å", "moment_within_its_sphere_μB"], "atoms": [["Np", 0.75, 0.75, -1.232, -3.73], ["Np", 0.25, 0.25, 1.232, 3.73], ["Se", 0.75, 0.25, -0.727, 0.01], ["Se", 0.25, 0.75, 0.727, -0.01], ["I", 0.25, 0.75, -3.445, 0.03], ["I", 0.75, 0.25, 3.445, -0.03]], "relaxed_in": "r²SCAN+rVV10"}, "bulk_crystal": {"origin_choice": 2, "cell": {"a": 4.443, "b": 5.764, "c": 8.828}, "sites": [["Np", "2a", 0.25, 0.25, 0.1361], ["Se", "2b", 0.25, 0.75, 0.0842], ["I", "2b", 0.25, 0.75, 0.6159]], "relaxed_in": "r²SCAN+rVV10", "starting_structure": "a calculated one from the Alexandria database"}}, "values": {"exfoliation_energy_meV_per_Å2": 12.1, "exfoliation_energy_meV_per_atom": 52, "layer_band_gap_eV": 1.33, "layer_gap_is_direct": false, "layer_least_direct_gap_eV": 1.5, "layer_valence_top_at": "Γ", "layer_conduction_bottom_at": "a point near k = (0.29, 0.06)", "layer_band_gap_hse06_eV": 2.44, "layer_band_gap_with_spin_orbit_eV": 1.06, "layer_ionisation_energy_eV": 5.34, "layer_electron_affinity_eV": 4.0, "layer_magnetic_order": "antiferromagnetic", "layer_thickness_between_outermost_nuclei_Å": 6.89, "layer_strain_when_freed_percent": {"least": -0.7, "greatest": -0.5}, "layer_spacing_in_the_crystal_Å": 8.83, "shortest_contact_between_layers_Å": 4.17}, "ground_state": {"method": "r²SCAN+rVV10", "program": "dft", "energy_above_hull_meV_per_atom": 40, "magnetic_order": "antiferromagnetic", "kind_of_order_is_decided_in_this_method": false}, "notes_on_the_results": {"notes": ["Where the edges lie is less sure than the gap, since other valleys may come close.", "In HSE06, by the DFT code, at the same positions and without spin–orbit coupling, the layer's gap is 2.44 eV. The crystal's gap in HSE06 is 2.26 eV.", "In the DFT code's r²SCAN+rVV10, the layer's gap is 1.06 eV with spin–orbit coupling and 1.33 eV without. The run with the coupling was started with the spins along the layer's normal.", "The layer keeps about the crystal's gap, which suggests that its f electrons fill the same orbitals. If they don't, the exfoliation energy may be far off.", "The remaining notes are on the crystal's structure and ground state.", "Its orders lie further apart than couplings of spins could put them, mostly by their fillings of the 5f orbitals, so the order is in doubt."]}, "run_times": {"this_property": ["r²SCAN+rVV10 single point, 3 runs (spin-polarised): from 2.2 min (6 atoms, 20 k-points, cell with vacuum) to 5.2 min (12 atoms, 40 k-points) on 4 vCPUs (Intel Xeon), summing to 10 min.", "r²SCAN+rVV10 single point, 2 runs (12 atoms, 40 k-points, spin-polarised): 71 s to 1.7 min each on 16 vCPUs (Intel Xeon).", "r²SCAN+rVV10 relaxation in a fixed cell, 4 runs (6 atoms, 20 k-points, spin-polarised, cell with vacuum): from 55 s (4 steps) to 1.8 min (5 steps) on 16 vCPUs (Intel Xeon), summing to 5.0 min.", "r²SCAN+rVV10 single point with band energies, 4 runs (6 atoms, 20 k-points, spin-polarised, cell with vacuum): from 46 s (bands at 29 k-points) to 71 s (bands at 53 k-points) on 16 vCPUs (Intel Xeon), summing to 3.7 min.", "r²SCAN+rVV10 single point with band energies (6 atoms, 18 k-points, bands at 15 k-points, spin-polarised, cell with vacuum): 2.2 min on 4 vCPUs (Intel Xeon).", "HSE06 single point with band energies, 3 runs (18 k-points, spin-polarised): from 7.4 min to 12 min (both of those: 12 atoms, bands at 2 k-points) on 16 vCPUs (Intel Xeon), summing to 27 min.", "HSE06 single point with band energies (6 atoms, 18 k-points, bands at 5 k-points, spin-polarised, cell with vacuum): 5.1 min on 32 vCPUs (Intel Xeon).", "PBEsol+U single point, 4 runs (8 k-points, spin-polarised): from 38 s to 81 s (both of those: 12 atoms) on 4 vCPUs (Intel Xeon), summing to 3.7 min.", "PBEsol+U search for the lowest filling of the orbitals, 2 runs (8 k-points, spin-polarised, light settings): 48 s (6 atoms, cell with vacuum) and 2.9 min (12 atoms) on 4 vCPUs (Intel Xeon).", "r²SCAN+rVV10+SOC single point with band energies, 2 runs (6 atoms, 18 k-points, cell with vacuum): 2.3 min (bands at 15 k-points) and 4.3 min (with a search for the band edges over many further k-points) on 16 vCPUs (Intel Xeon).", "Together these used 16 vCPU-hours."]}}